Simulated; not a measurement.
{"formula": "LiCe3S6", "space_group": "Cmc2_1", "property": "orbital make-up of the electronic states", "method": {"name": "r²SCAN, with Löwdin's projections of the states", "program": "our DFT code", "known_error": "In our tests on 61 crystals, our DFT code and VASP agreed within 0.05 eV on a centre and 1 point on a share nine times in ten, but another choice of orbitals often changes a share by 10 to 60% of itself, and typically moves a centre by 0.1 eV, or by 0.3 for an early metal's d and 0.7 for a metal's p."}, "notes": ["Our DFT code projects the states on free atoms' orbitals, made orthogonal by Löwdin's method, and our own script averages over energy, so counts and shares are approximate.", "A shell's centre is the mean energy of the middle 80% of its filled states, over all its element's atoms, and its marks are the means around their 10% and 90% points. Its count includes its share of the bonds, so a formally empty shell has one too.", "Energies are from the valence-band top, and states are counted down to −12 eV, or −17 for Ce 5d and S 3p. A shell may have gaps between its marks, so its centre is a mean and needn't be a level. Weight in a distant band can pull a mark far out, and the centre too.", "The shares of the highest filled and the lowest empty state are means over any states that are degenerate with them. Those within 0.3 eV can differ, since a flatter band nearby can outweigh that state.", "The rest of the states lies in shells that aren't named, such as most elements' outer s, or in no orbital, as between the atoms. Most metals' empty p shells aren't projected on, so their neighbours' counts and shares take in part of that weight.", "The d shell of Ce is wide enough to take in part of the neighbours' states, so its weight in the filled states can be too high.", "These states are calculated without spin–orbit coupling, which would split Ce 4f.", "The remaining notes are on the crystal's structure and ground state.", "r²SCAN leaves the 4f electron of trivalent Ce at the Fermi level, which can make an insulator a metal. A partly filled 4f shell has several states in r²SCAN, and a calculation can end in one that is up to 0.1 eV per atom above the lowest.", "Beside the open 4f shell of trivalent Ce, Eu or Yb, the gap in r²SCAN usually opens at the 4f levels, and was 4 to 8 times too narrow in our tests on five oxides.", "r²SCAN can choose the wrong magnetic order, or give one to a crystal that really has none."], "caution": "The crystal's structure or ground state is in some doubt; see the notes after the results.", "values": {"filled_shells": {"Ce 5d": {"electrons_per_atom": 2.0, "centre_eV": null, "lower_mark_eV": null, "upper_mark_eV": -1.7}, "Ce 4f": {"electrons_per_atom": 1.0, "centre_eV": -1.13, "lower_mark_eV": -2.6, "upper_mark_eV": 0.0}, "S 3p": {"electrons_per_atom": 4.6, "centre_eV": -2.38, "lower_mark_eV": -3.7, "upper_mark_eV": -1.2}}, "shares_within_0.3_eV_of_the_valence_band_top_percent": {"Ce 4f": 97, "S 3p": 1, "Ce 5d": 1}, "shares_within_0.3_eV_of_the_conduction_band_bottom_percent": {"Ce 4f": 96, "S 3p": 2, "Ce 5d": 1, "the rest": 1}, "shares_of_the_highest_filled_state_percent": {"Ce 4f": 97, "Ce 5d": 1, "S 3p": 1}, "shares_of_the_lowest_empty_state_percent": {"Ce 4f": 93, "S 3p": 4, "Ce 5d": 2, "the rest": 1}}, "structure": {"cell": {"a": 10.753, "b": 13.24, "c": 6.688}, "sites": [["Li", "4a", 0, 0.1909, 0], ["Ce", "4a", 0, 0.3914, 0.3789], ["Ce", "8b", 0.1799, 0.1048, 0.4681], ["S", "4a", 0, 0.0276, 0.183], ["S", "4a", 0, 0.2289, 0.6345], ["S", "8b", 0.1599, 0.4723, 0.6709], ["S", "8b", 0.1683, 0.2693, 0.1956]], "relaxed_in": "r²SCAN", "starting_structure": "a calculated one from the Alexandria database"}, "ground_state": {"method": "r²SCAN", "program": "our DFT code", "energy_above_hull_meV_per_atom": 26, "magnetic_order": "antiferromagnetic", "kind_of_order_is_decided_in_this_method": false}, "notes_on_the_results": {"notes": ["Part of Ce 5d lies far down, among the s bands, which pull its lower mark down to −12.0 eV, and can pull its centre too, which comes out at −3.97 eV, so neither is given as a value.", "The remaining notes are on the crystal's structure and ground state.", "The magnetic order is undecided, since the lowest states are too close to rank with confidence."]}, "run_times": {"this_property": ["Our DFT code, r²SCAN single point with density of states (20 atoms, 80 k-points, 441-point k-mesh for the density of states, spin-polarised): 8.7 min on 16 vCPUs (Intel Xeon)."]}}